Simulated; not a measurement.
{"material": "amorphous SiO₂/largely crystalline HfO₂ with an oxide layer of 75% Dy and 25% Gd", "family": "dipole layers between amorphous silica and largely crystalline hafnia", "design": {"dopant": "Gd", "codopant": "Dy", "share": 75}, "added_cations_1e14_per_cm2": {"Dy": 5.44, "Gd": 1.81}, "method": "Learned potentials made this structure. NEP89 quenched the two films, and PET-MAD relaxed them, and then, with every mass set to 25 u, melted the middle of the stack at 5000 K, held it at 3200 K for 4.5 ps, cooled it to 1400 K in 9 ps and then to 100 K, and relaxed it. r²SCAN in VASP at 420 eV (PAW, Γ point, dipole correction) then relaxed it for up to 12 steps, towards 0.12 eV/Å. Atoms tagged 0 stayed where the potentials put them, and those tagged 2 moved as one body. A threshold shift is the vacuum step of a blank, which is the same stack with a layer of HfO₂, less this stack's. The learned potential is poor for open 4f shells, so it melted Y in place of Dy, and only the DFT relaxation tells the two apart. There Dy is trivalent, with its 4f electrons held in the core, so their levels are left out of the gap. The learned potential is poor for open 4f shells, so it melted Y in place of Gd, and only the DFT relaxation tells the two apart. There Gd is trivalent, with its 4f electrons held in the core, so their levels are left out of the gap. Our DFT code has no PAW file of Eu, Gd or Yb with 4f in the core, so VASP calculated these cells. The undoped ones are our DFT code's.", "check_against_measurements": "This method missed its check: for six elements, differences between mean shifts were 0.32 V off, where 0.25 was allowed and predicting no change gives 0.44. That supports a large change's direction, and not its size. The other quantities are unchecked. Measured with Dy alone, in other stacks: about −0.25 V from a 1 nm cap, of which an unknown share reached the interface (Van Elshocht et al., Journal of Vacuum Science and Technology B 27, 209, 2009). Measured with Gd alone, in other stacks: about −0.35 V from a cap of unknown dose, though +0.11 V without the gate's silicon overlayer (Caraveo-Frescas et al., Applied Physics Letters, 2012).", "limits": "There is no silicon channel, gate metal or fixed charge, and the layer was put at the interface by hand. The potentials have no explicit long-range electrostatics. PET-MAD's energies favour large dipoles more than r²SCAN's do, so it probably exaggerates differences between layers. The slab's free faces can set its gap. The melt's height is fixed by an assumed volume for each oxide, which the added thickness mostly repeats.", "note": "This is one small glass. Its step scatters from glass to glass by 0.6 to 1.2 V, depending on the layer, so only the mean of many is a prediction. A state's shares are of its weight inside VASP's PAW spheres, and another division would give other shares.", "caution": "Some of these results are doubtful; see the notes after them.", "zero_of_the_shifts": "The blank only adds HfO₂ to HfO₂, which should shift nothing, yet its vacuum step lies 0.26 ± 0.05 V from that of the stack with no layer, for an unknown cause. So the zero of these shifts is unsure by about that much, and those from the blank were mostly more negative than the measured ones.", "threshold_shift_of_all_cells_V": {"mean": -0.451, "standard_error": 0.075, "cells": 128, "mean_from_the_stack_with_no_layer": -0.186}, "r2SCAN": {"vacuum_step_hafnia_less_silica_eV": -1.375, "slab_gap_eV": 4.228, "highest_filled_state_shares": {"O": 0.95, "Si": 0.0, "Hf": 0.05, "Dy": 0.0, "Gd": 0.0}, "lowest_empty_state_shares": {"O": 0.19, "Si": 0.0, "Hf": 0.81, "Dy": 0.01, "Gd": 0.0}, "threshold_shift_V": -0.118, "largest_force_left_eV_per_angstrom": 0.074, "dopants": {"Dy": {"effective_coordination_number": 5.11, "oxygen_bond_angstrom": 2.26, "share_of_its_oxygens_on_Si": 0.64, "share_of_its_oxygens_on_Hf": 0.39}, "Gd": {"effective_coordination_number": 5.71, "oxygen_bond_angstrom": 2.305, "share_of_its_oxygens_on_Si": 0.54, "share_of_its_oxygens_on_Hf": 0.54}}, "Si_O_Si_bridges": 38, "oxygens_on_one_Si": 20, "O_O_bonds": 0}, "HSE06_on_that_structure": {"slab_gap_eV": 5.281}, "structure_from_the_learned_potentials": {"cell_angstrom": [10.5, 10.5, 29.0], "elements": "O Si Si O O Si Si O O Si O O Si O O O O O Si O O O O O O O O O Si O O Si O O O Si Si O O O Si O O O Si O O Si O O Si Si Si O Si O O O O Si O O Si Si Si O Si Si O O O O Hf Hf O Hf Hf O O O Hf Hf O O O O O O O O O O Hf O O O Hf Hf Hf O O O O O O Hf O Hf O O O O O O O O O Hf Hf Hf O O O Hf O O O Hf O O Hf Hf Hf O O Hf O O Hf O O Hf O Hf Dy Gd Dy O O O Dy O O O O O Gd O Dy O Dy O O Dy", "tags": "10001011111010010011000010101010111011110000100001011100011010100010011012111211221212221212222112122111222112121122222121111112121121222211112211111111111111111111", "positions_angstrom": [[9.913, 0.124, 9.753], [2.773, 7.508, 5.994], [5.548, 6.995, 6.798], [3.584, 1.217, 7.739], [4.032, 4.25, 10.235], [3.217, 6.475, 8.504], [10.378, 5.021, 10.51], [0.536, 3.402, 14.092], [3.867, 10.376, 10.155], [8.112, 0.603, 17.181], [8.239, 2.479, 9.197], [2.497, 7.604, 7.593], [2.169, 3.295, 14.026], [8.548, 8.969, 5.836], [0.393, 4.509, 6.572], [1.466, 7.885, 12.841], [6.854, 7.806, 7.31], [10.115, 5.268, 8.936], [3.692, 1.256, 9.355], [8.747, 0.235, 15.683], [9.142, 8.653, 8.406], [6.147, 5.694, 6.036], [2.276, 0.732, 5.606], [8.913, 0.657, 7.373], [9.254, 3.989, 11.14], [10.33, 0.14, 5.229], [2.744, 1.943, 14.712], [8.212, 4.478, 7.28], [2.843, 0.578, 15.584], [4.796, 1.503, 5.456], [5.486, 8.425, 11.044], [2.027, 4.667, 6.526], [2.925, 6.749, 10.026], [9.612, 8.835, 12.003], [2.544, 2.145, 10.088], [0.05, 9.358, 8.827], [5.368, 3.667, 9.5], [1.578, 10.088, 15.32], [7.683, 2.043, 11.843], [4.231, 7.967, 13.134], [6.69, 4.342, 6.737], [7.545, 0.778, 5.113], [4.416, 7.71, 5.842], [2.776, 3.269, 6.116], [10.333, 10.09, 11.231], [5.593, 3.934, 7.879], [2.401, 5.958, 5.558], [9.656, 5.201, 7.388], [9.346, 6.672, 6.777], [6.658, 4.084, 10.383], [8.824, 0.057, 5.841], [2.685, 3.562, 10.896], [10.405, 7.492, 12.534], [0.984, 9.029, 10.217], [1.202, 10.078, 5.934], [2.55, 5.073, 8.014], [4.798, 6.534, 8.158], [10.307, 6.38, 11.349], [5.138, 2.029, 9.73], [6.364, 1.635, 5.87], [6.484, 0.304, 17.224], [6.475, 1.238, 7.452], [7.958, 3.117, 10.66], [3.366, 1.736, 6.223], [7.773, 1.135, 8.435], [0.888, 9.844, 7.524], [5.772, 8.149, 12.614], [8.456, 7.984, 7.102], [6.737, 3.186, 5.625], [4.033, 6.952, 16.255], [7.324, 0.013, 9.472], [1.851, 8.677, 5.34], [4.666, 3.664, 19.376], [4.639, 2.172, 23.462], [8.534, 4.616, 15.132], [5.807, 7.355, 17.279], [1.047, 8.681, 19.794], [2.888, 1.023, 23.886], [1.032, 9.759, 18.1], [5.285, 3.468, 17.21], [2.886, 10.089, 22.358], [6.391, 10.088, 22.356], [9.624, 6.9, 13.855], [4.638, 3.425, 21.88], [6.744, 6.985, 13.172], [6.391, 8.715, 23.826], [9.889, 8.714, 23.838], [8.15, 8.677, 21.875], [8.773, 9.908, 18.046], [2.886, 6.276, 23.887], [6.6, 9.928, 20.249], [4.639, 0.7, 22.071], [9.886, 4.834, 22.362], [8.138, 5.952, 22.067], [6.39, 1.023, 23.885], [3.084, 4.814, 20.298], [7.855, 3.339, 19.721], [4.638, 7.422, 23.458], [1.236, 4.3, 19.291], [1.13, 8.676, 21.875], [8.141, 3.427, 21.878], [1.144, 7.372, 15.812], [4.842, 5.806, 18.506], [9.089, 6.929, 16.503], [1.138, 0.703, 22.069], [2.885, 4.836, 22.365], [4.637, 5.95, 22.072], [9.101, 6.07, 18.356], [6.239, 2.21, 19.535], [6.39, 3.464, 23.833], [3.621, 1.962, 19.501], [8.141, 0.703, 22.066], [0.306, 5.15, 17.688], [7.394, 7.356, 18.684], [1.137, 3.425, 21.882], [2.884, 8.715, 23.826], [6.388, 6.274, 23.885], [8.141, 2.17, 23.46], [6.388, 4.836, 22.362], [3.987, 4.937, 16.548], [4.64, 8.675, 21.875], [6.754, 8.234, 15.737], [2.331, 7.177, 19.586], [7.192, 3.576, 16.334], [10.423, 0.77, 12.307], [0.728, 2.452, 19.038], [7.837, 4.541, 18.106], [8.14, 7.422, 23.458], [9.899, 7.522, 19.48], [9.884, 3.462, 23.836], [7.73, 6.577, 14.846], [1.977, 0.977, 18.83], [1.135, 7.423, 23.459], [6.394, 4.617, 20.286], [9.885, 6.271, 23.887], [9.889, 10.084, 22.36], [9.888, 1.019, 23.887], [1.136, 5.951, 22.071], [4.172, 7.012, 19.962], [2.817, 4.176, 17.916], [4.809, 8.448, 18.697], [8.253, 8.918, 19.743], [2.888, 3.465, 23.838], [1.138, 2.169, 23.464], [9.168, 2.109, 13.557], [6.329, 10.467, 15.028], [6.039, 0.101, 10.995], [6.267, 5.564, 16.025], [4.133, 10.193, 15.122], [2.672, 10.051, 20.164], [2.831, 8.19, 14.793], [6.398, 9.645, 13.034], [9.943, 9.941, 20.34], [2.686, 4.563, 14.973], [1.329, 4.367, 10.673], [7.155, 2.159, 14.898], [0.248, 5.475, 15.461], [3.059, 0.927, 17.157], [5.114, 0.318, 19.003], [8.293, 2.159, 17.649], [3.094, 8.415, 11.166], [2.814, 3.371, 12.516], [9.738, 4.683, 20.069], [10.358, 9.051, 16.36]]}, "structure_after_r2SCAN": {"cell_angstrom": [10.5, 10.5, 29.0], "elements": "O Si Si O O Si Si O O Si O O Si O O O O O Si O O O O O O O O O Si O O Si O O O Si Si O O O Si O O O Si O O Si O O Si Si Si O Si O O O O Si O O Si Si Si O Si Si O O O O Hf Hf O Hf Hf O O O Hf Hf O O O O O O O O O O Hf O O O Hf Hf Hf O O O O O O Hf O Hf O O O O O O O O O Hf Hf Hf O O O Hf O O O Hf O O Hf Hf Hf O O Hf O O Hf O O Hf O Hf Dy Gd Dy O O O Dy O O O O O Gd O Dy O Dy O O Dy", "tags": "10001011111010010011000010101010111011110000100001011100011010100010011012111211221212221212222112122111222112121122222121111112121121222211112211111111111111111111", "positions_angstrom": [[9.939, 0.164, 9.715], [2.773, 7.508, 5.994], [5.548, 6.995, 6.798], [3.584, 1.217, 7.739], [4.036, 4.29, 10.156], [3.217, 6.475, 8.504], [10.376, 5.035, 10.498], [0.668, 3.383, 13.949], [3.822, 10.404, 10.147], [8.268, 0.607, 16.848], [8.239, 2.485, 9.181], [2.497, 7.604, 7.593], [2.291, 3.288, 13.873], [8.548, 8.969, 5.836], [0.393, 4.509, 6.572], [1.529, 7.922, 12.721], [6.854, 7.806, 7.31], [10.115, 5.268, 8.936], [3.668, 1.279, 9.339], [8.917, 0.313, 15.338], [9.142, 8.653, 8.406], [6.147, 5.694, 6.036], [2.276, 0.732, 5.606], [8.913, 0.657, 7.373], [9.254, 4.008, 11.133], [10.33, 0.14, 5.229], [2.889, 1.958, 14.57], [8.212, 4.478, 7.28], [3.003, 0.539, 15.328], [4.796, 1.503, 5.456], [5.481, 8.368, 10.817], [2.027, 4.667, 6.526], [2.895, 6.731, 10.02], [9.649, 8.906, 11.948], [2.504, 2.203, 9.976], [0.05, 9.358, 8.827], [5.378, 3.668, 9.489], [1.719, 10.08, 15.075], [7.732, 2.006, 11.808], [4.34, 7.806, 12.947], [6.69, 4.342, 6.737], [7.545, 0.778, 5.113], [4.416, 7.71, 5.842], [2.776, 3.269, 6.116], [10.382, 10.158, 11.19], [5.593, 3.934, 7.879], [2.401, 5.958, 5.558], [9.656, 5.201, 7.388], [9.346, 6.672, 6.777], [6.66, 4.065, 10.39], [8.824, 0.057, 5.841], [2.694, 3.597, 10.801], [10.468, 7.562, 12.406], [1.001, 9.05, 10.188], [1.202, 10.078, 5.934], [2.55, 5.073, 8.014], [4.798, 6.534, 8.158], [10.31, 6.434, 11.26], [5.119, 2.034, 9.733], [6.364, 1.635, 5.87], [6.654, 0.26, 16.933], [6.475, 1.238, 7.452], [7.969, 3.111, 10.654], [3.366, 1.736, 6.223], [7.773, 1.135, 8.435], [0.888, 9.844, 7.524], [5.854, 7.999, 12.357], [8.456, 7.984, 7.102], [6.737, 3.186, 5.625], [4.213, 6.956, 16.01], [7.356, -0.011, 9.45], [1.851, 8.677, 5.34], [4.859, 3.647, 19.058], [4.859, 2.163, 23.075], [8.631, 4.528, 14.785], [6.007, 7.328, 17.008], [1.252, 8.679, 19.419], [3.108, 1.015, 23.499], [1.21, 9.778, 17.76], [5.427, 3.456, 16.95], [3.106, 10.08, 21.972], [6.612, 10.079, 21.97], [9.705, 6.973, 13.725], [4.859, 3.416, 21.493], [6.854, 6.83, 12.862], [6.611, 8.706, 23.44], [10.109, 8.705, 23.451], [8.37, 8.668, 21.489], [8.958, 9.894, 17.671], [3.107, 6.267, 23.5], [6.824, 9.94, 19.884], [4.859, 0.691, 21.684], [10.106, 4.825, 21.976], [8.358, 5.944, 21.68], [6.61, 1.014, 23.498], [3.296, 4.839, 19.948], [8.04, 3.292, 19.38], [4.858, 7.414, 23.072], [1.436, 4.279, 18.971], [1.351, 8.668, 21.489], [8.361, 3.418, 21.492], [1.281, 7.369, 15.619], [5.048, 5.797, 18.197], [9.186, 6.805, 16.245], [1.358, 0.695, 21.683], [3.106, 4.827, 21.978], [4.858, 5.941, 21.686], [9.268, 6.045, 18.101], [6.417, 2.194, 19.209], [6.61, 3.456, 23.446], [3.774, 1.983, 19.172], [8.361, 0.694, 21.68], [0.478, 5.147, 17.432], [7.579, 7.34, 18.414], [1.358, 3.416, 21.496], [3.105, 8.707, 23.44], [6.609, 6.266, 23.499], [8.361, 2.161, 23.074], [6.609, 4.828, 21.975], [4.168, 4.953, 16.269], [4.86, 8.666, 21.489], [6.936, 8.175, 15.44], [2.537, 7.193, 19.209], [7.302, 3.583, 16.073], [10.54, 0.823, 12.261], [0.913, 2.452, 18.655], [8.03, 4.512, 17.787], [8.36, 7.414, 23.071], [10.109, 7.556, 19.103], [10.104, 3.454, 23.45], [7.845, 6.509, 14.553], [2.162, 0.974, 18.511], [1.355, 7.415, 23.073], [6.611, 4.598, 19.925], [10.106, 6.262, 23.501], [10.109, 10.076, 21.974], [10.109, 1.01, 23.501], [1.356, 5.942, 21.685], [4.357, 7.003, 19.629], [2.99, 4.188, 17.606], [5.016, 8.431, 18.38], [8.464, 8.928, 19.384], [3.109, 3.456, 23.451], [1.358, 2.161, 23.078], [9.246, 2.153, 13.494], [6.454, 10.445, 14.718], [6.005, 0.051, 10.905], [6.388, 5.521, 15.739], [4.251, 10.161, 14.756], [2.878, 10.048, 19.807], [2.976, 8.151, 14.606], [6.514, 9.474, 12.79], [10.154, 9.955, 19.967], [2.828, 4.594, 14.743], [1.325, 4.399, 10.707], [7.198, 2.143, 14.706], [0.377, 5.446, 15.233], [3.321, 0.804, 16.902], [5.271, 0.305, 18.692], [8.45, 2.148, 17.348], [3.123, 8.43, 11.09], [2.941, 3.327, 12.383], [9.933, 4.679, 19.758], [10.504, 9.046, 16.052]]}, "notes_on_the_results": {"known_limit": "Where our DFT code holds a lanthanide's 4f shell in the core, it uses pslibrary's PAW files with an added f projector. That projector was set by agreement with VASP, so a repeat in VASP isn't wholly independent. "}, "run_times": ["melt and quench of 2 cells with the learned potential PET-MAD, 64 runs (164 atoms): 3,601 to 6,739 s each on 4 vCPUs (AMD EPYC).", "r²SCAN relaxation in VASP, 128 runs (164 atoms): 1,107 to 6,938 s each on 16 vCPUs (AMD EPYC, Intel Xeon).", "HSE06 single point in VASP, 4 runs (164 atoms): 1,391 to 2,169 s each on 16 vCPUs (AMD EPYC, Intel Xeon)."]}